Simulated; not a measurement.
{"formula": "ScZrAu6", "space_group": "Pmm2", "property": "electric field gradients and quadrupole couplings", "method": {"name": "r²SCAN", "program": "dft", "known_error": "These runs use's own PAW data, which differ from the ground state's."}, "notes": ["The gradients are for atoms at rest. Vzz is the tensor's principal value of largest size. A coupling is the size of eQVzz/h, for the isotope's tabulated quadrupole moment Q (Stone, IAEA, INDC(NDS)-0833, 2021). A site's number counts its element's sites in the structure's order.", "Spin–orbit coupling is left out, which can move the gradients at and beside Au. In our tests it moved some heavy elements' by next to nothing, and Bi's in Bi₂Se₃ by over half."], "caution": "Some of these results are doubtful; see the notes after them.", "structure": {"cell": {"a": 4.855, "b": 6.009, "c": 4.965}, "sites": [["Sc", "1a", 0, 0, 0], ["Zr", "1d", 0.5, 0.5, 0.312], ["Au", "1b", 0, 0.5, 0.999], ["Au", "1c", 0.5, 0, 0.3129], ["Au", "2g", 0, 0.2519, 0.4935], ["Au", "2h", 0.5, 0.247, 0.8174]], "relaxed_in": "r²SCAN", "starting_structure": "a calculated one from the Open Quantum Materials Database"}, "values": {"sites": {"Sc": {"Vzz_1e21_V_per_m2": 0.46, "asymmetry": 0.84, "isotope": "45Sc", "quadrupole_coupling_size_MHz": 2.42, "highest_NQR_line_MHz": 0.48}, "Zr": {"Vzz_1e21_V_per_m2": 0.62, "asymmetry": 0.76, "isotope": "91Zr", "quadrupole_coupling_size_MHz": 2.65, "highest_NQR_line_MHz": 0.728}, "Au1": {"Vzz_1e21_V_per_m2": -8.02, "asymmetry": 0.58, "Vzz_axis": "along c", "isotope": "197Au", "quadrupole_coupling_size_MHz": 106, "highest_NQR_line_MHz": 55.9}, "Au2": {"Vzz_1e21_V_per_m2": 8.29, "asymmetry": 0.31, "Vzz_axis": "along a", "isotope": "197Au", "quadrupole_coupling_size_MHz": 110, "highest_NQR_line_MHz": 55.7}, "Au3": {"Vzz_1e21_V_per_m2": 4.75, "asymmetry": 0.49, "Vzz_axis": "at 80° to its shortest bond (to Au)", "isotope": "197Au", "quadrupole_coupling_size_MHz": 62.8, "highest_NQR_line_MHz": 32.7}, "Au4": {"Vzz_1e21_V_per_m2": 5.58, "asymmetry": 0.6, "Vzz_axis": "at 72° to its shortest bond (to Au)", "isotope": "197Au", "quadrupole_coupling_size_MHz": 73.8, "highest_NQR_line_MHz": 39.0}}}, "ground_state": {"method": "r²SCAN", "program": "dft", "energy_above_hull_meV_per_atom": 2, "magnetic_order": "none"}, "notes_on_the_results": {"notes": ["By Löwdin's projections in the DFT code, Au1's d orbitals hold 9.65 electrons, and dxy + dx²−y² − (dxz + dyz)/2 − dz² is −0.01, with z along the axis of Vzz; Au2's d orbitals hold 9.65 electrons, and dxy + dx²−y² − (dxz + dyz)/2 − dz² is −0.01, with z along the axis of Vzz; Au4's d orbitals hold 9.64 electrons, and dxy + dx²−y² − (dxz + dyz)/2 − dz² is −0.02, with z along the axis of Vzz. These counts move charge from anions to cations, so they compare only between sites with like neighbours, and to about 0.03 electron. A positive imbalance makes Vzz more positive, but uneven p orbitals, which aren't counted, often outweigh it.", "The gradient at Au1, Au2, Au3 and Au4 is less sure than the known error says. Those of linear gold(I) were 11 to 38% too small, and those of square-planar gold(III) up to 1.9 mm/s off, most of all where the measured one is near zero.", "At Sc and Zr, a coarser mesh of k-points may change the gradient by up to a quarter, or by 0.04 × 10²¹ V/m² where it is small.", "Where the asymmetry is near 1, Vzz's sign and axis say little."]}, "run_times": {"this_property": ["r²SCAN single point with electric field gradients (8 atoms, 2,640 k-points): 3.3 min on 4 vCPUs (Intel Xeon).", "r²SCAN single point with electric field gradients on a coarser k-mesh as a check (8 atoms, 1,296 k-points): 89 s on 4 vCPUs (Intel Xeon).", "r²SCAN single point (8 atoms, 588 k-points): 51 s on 4 vCPUs (AMD EPYC).", "Together these used 23 vCPU-minutes."]}}